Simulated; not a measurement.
{"formula": "CoFe2O4", "space_group": "Imma", "property": "cell", "units": {"volume": "Å³ per atom", "a": "Å", "b": "Å", "c": "Å"}, "notes": ["A calculated cell leaves out zero-point and thermal expansion, unless its method names them.", "The starting structure is a guess, made by putting its elements into the structure of NiFe2O4 from the Materials Project, with 14 atoms in the primitive cell.", "The real crystal is a cubic spinel that is mostly inverse, with Co and Fe mixed on the octahedral sites. This is an ordered model of the wholly inverse one, in Imma, whose a and b axes lie at 45° to the cube's.", "The ground states with a U are in r²SCAN+U (U = 2.3 eV on Co and 2.5 eV on Fe) and PBE+U (U = 3.32 eV on Co and 3.5 eV on Fe).", "Each ground state has the lowest of a few collinear magnetic orders, which needn't be the real crystal's.", "A method without structure_from relaxed the crystal itself. Its time sums all of its runs on this crystal, with any search of magnetic orders. A method with structure_from starts from that ground state, whose runs its time leaves out, and so does one with relaxed_again_from, which then relaxes the crystal by its own method. Runs on elements and free atoms, which many crystals share, are mostly left out too. Machines differ, so like runs' times can differ severalfold. K-points are counted before symmetry."], "notes_on_several_methods": [{"methods": ["PBE", "PBEsol", "revPBE", "RPBE", "BEEF-vdW", "PBE+D3", "rev-vdW-DF2", "revPBE+D3", "r²SCAN"], "note": "The ground state's runs didn't search the filling of the open d or f shell, so a state of lower energy, perhaps with a gap, may have been missed."}], "calculated": {"GGAs": [{"method": "PBE", "program": "our DFT code", "values": {"volume": 10.38, "a": 5.938, "b": 5.839, "c": 8.379}, "magnetic_order": "ferrimagnetic", "vCPU_hours": 4.5, "longest_run": "Our DFT code, PBE single point (14 atoms, 5×5×5 k-mesh, spin-polarised, light settings): 6.4 min on 4 vCPUs (Intel Xeon)"}, {"method": "PBEsol", "program": "our DFT code", "values": {"volume": 9.88, "a": 5.847, "b": 5.755, "c": 8.224}, "magnetic_order": "ferrimagnetic", "vCPU_hours": 3.7, "longest_run": "Our DFT code, PBEsol single point, with its SCF unconverged (14 atoms, 5×5×5 k-mesh, spin-polarised, light settings): 5.9 min on 4 vCPUs (Intel Xeon)"}, {"method": "revPBE", "program": "our DFT code", "values": {"volume": 10.64, "a": 5.986, "b": 5.886, "c": 8.458}, "magnetic_order": "ferrimagnetic", "vCPU_hours": 2.0, "longest_run": "Our DFT code, revPBE relaxation (14 atoms, 300 k-points, spin-polarised, 6 steps): 98 s on 4 vCPUs (Intel Xeon)"}, {"method": "RPBE", "program": "our DFT code", "values": {"volume": 10.75, "a": 6.002, "b": 5.902, "c": 8.494}, "magnetic_order": "ferrimagnetic", "vCPU_hours": 2.5, "longest_run": "Our DFT code, RPBE single point (28 atoms, 64 k-points, spin-polarised, light settings): 78 s on 4 vCPUs (AMD EPYC)"}], "GGAs with dispersion forces": [{"method": "BEEF-vdW", "program": "VASP 6.6.1", "values": {"volume": 10.64, "a": 5.982, "b": 5.885, "c": 8.463}, "magnetic_order": "ferrimagnetic"}, {"method": "PBE+D3", "program": "our DFT code", "caution": "Some of these results are doubtful; see the notes after them.", "values": {"volume": 10.19, "a": 5.904, "b": 5.804, "c": 8.324}, "magnetic_order": "ferrimagnetic", "vCPU_hours": 2.7, "longest_run": "Our DFT code, PBE+D3 single point (14 atoms, 128 k-points, spin-polarised, light settings): 4.1 min on 4 vCPUs (Intel Xeon)", "notes_on_the_results": {"notes": ["D3's coefficients change steeply with this crystal's size, which may have given it a false cell, energy, modulus or magnetic order."]}}, {"method": "rev-vdW-DF2", "program": "VASP 6.6.1", "values": {"volume": 10.16, "a": 5.9, "b": 5.807, "c": 8.307}, "magnetic_order": "ferrimagnetic, undecided"}, {"method": "revPBE+D3", "program": "our DFT code", "caution": "Some of these results are doubtful; see the notes after them.", "values": {"volume": 10.26, "a": 5.92, "b": 5.815, "c": 8.344}, "magnetic_order": "ferrimagnetic", "vCPU_hours": 4.2, "longest_run": "Our DFT code, revPBE+D3 single point (14 atoms, 128 k-points, spin-polarised, light settings): 4.6 min on 4 vCPUs (Intel Xeon)", "notes_on_the_results": {"notes": ["D3's coefficients change steeply with this crystal's size, which may have given it a false cell, energy, modulus or magnetic order."]}}], "meta-GGAs": [{"method": "LAK", "program": "VASP 6.6.1", "values": {"volume": 10.71, "a": 5.963, "b": 5.935, "c": 8.474}, "magnetic_order": "ferrimagnetic"}, {"method": "r²SCAN", "program": "VASP 6.6.1", "values": {"volume": 10.35, "a": 5.903, "b": 5.867, "c": 8.365}, "magnetic_order": "ferrimagnetic, undecided"}], "functionals with a Hubbard U": [{"method": "PBE+U", "program": "our DFT code", "values": {"volume": 10.9, "a": 6.011, "b": 5.962, "c": 8.512}, "magnetic_order": "ferrimagnetic", "vCPU_hours": 0.61, "longest_run": "Our DFT code, PBE+U search for the lowest filling of the orbitals (14 atoms, 16 k-points, spin-polarised, light settings): 38 s on 4 vCPUs (AMD EPYC)"}, {"method": "r²SCAN+U", "program": "our DFT code", "values": {"volume": 10.58, "a": 5.953, "b": 5.903, "c": 8.431}, "magnetic_order": "ferrimagnetic", "vCPU_hours": 0.9, "longest_run": "Our DFT code, r²SCAN+U search for the lowest filling of the orbitals (14 atoms, 16 k-points, spin-polarised, light settings): 58 s on 4 vCPUs (AMD EPYC)"}, {"method": "r²SCAN+U, at 300 K with vibrations", "program": "Our DFT code; the learned potential PET-OMat", "structure_from": "r²SCAN+U", "calculation": "quasi-harmonic phonons", "magnetic_order_of_its_ground_state": "ferrimagnetic", "notes": ["Learned potentials only chose its wavevectors and screened its stability."], "values": {"volume": 10.68}, "details": {"volume": "and 10.58 without them"}, "vCPU_hours": 44, "longest_run": "Our DFT code, r²SCAN+U single point (28 atoms, 96 k-points, spin-polarised): 5.3 min on 16 vCPUs (Intel Xeon)"}], "hybrid functionals": [{"method": "B3LYP", "program": "our DFT code", "values": {"volume": 10.74, "a": 5.976, "b": 5.943, "c": 8.47}, "magnetic_order": "ferrimagnetic", "vCPU_hours": 7.1, "longest_run": "Our DFT code, B3LYP single point (14 atoms, 75 k-points, spin-polarised): 4.5 min on 16 vCPUs (AMD EPYC)"}, {"method": "HSE06", "program": "our DFT code", "values": {"volume": 10.49, "a": 5.935, "b": 5.892, "c": 8.401}, "magnetic_order": "ferrimagnetic", "vCPU_hours": 7.0, "longest_run": "Our DFT code, HSE06 relaxation (14 atoms, 75 k-points, spin-polarised, 6 steps): 4.6 min on 16 vCPUs (AMD EPYC)"}, {"method": "HSE06+D3", "program": "our DFT code", "caution": "Some of these results are doubtful; see the notes after them.", "values": {"volume": 10.31, "a": 5.901, "b": 5.858, "c": 8.35}, "magnetic_order": "ferrimagnetic", "vCPU_hours": 7.5, "longest_run": "Our DFT code, HSE06+D3 single point (14 atoms, 75 k-points, spin-polarised): 6.6 min on 16 vCPUs (AMD EPYC)", "notes_on_the_results": {"notes": ["D3's coefficients change steeply with this crystal's size, which may have given it a false cell, energy, modulus or magnetic order."]}}, {"method": "HSEsol", "program": "our DFT code", "values": {"volume": 10.2, "a": 5.879, "b": 5.838, "c": 8.32}, "magnetic_order": "ferrimagnetic", "vCPU_hours": 14, "longest_run": "Our DFT code, HSEsol relaxation (14 atoms, 75 k-points, spin-polarised, 6 steps): 12 min on 16 vCPUs (AMD EPYC)"}, {"method": "PBE0", "program": "our DFT code", "values": {"volume": 10.49, "a": 5.934, "b": 5.891, "c": 8.4}, "magnetic_order": "ferrimagnetic", "vCPU_hours": 5.8, "longest_run": "Our DFT code, PBE0 single point (14 atoms, 75 k-points, spin-polarised): 2.4 min on 16 vCPUs (AMD EPYC)"}, {"method": "r²SCAN0", "program": "our DFT code", "values": {"volume": 10.38, "a": 5.915, "b": 5.869, "c": 8.375}, "magnetic_order": "ferrimagnetic", "vCPU_hours": 5.3, "longest_run": "Our DFT code, r²SCAN0 relaxation (14 atoms, 75 k-points, spin-polarised, 6 steps): 2.3 min on 16 vCPUs (AMD EPYC)"}, {"method": "r²SCANh", "program": "our DFT code", "values": {"volume": 10.39, "a": 5.913, "b": 5.873, "c": 8.374}, "magnetic_order": "ferrimagnetic", "vCPU_hours": 5.9, "longest_run": "Our DFT code, r²SCANh single point (14 atoms, 75 k-points, spin-polarised): 4.2 min on 16 vCPUs (AMD EPYC)"}]}, "without_a_value": [{"methods": ["SCAN in VASP"], "why": "Our set-up doesn't run it."}, {"methods": ["revTPSS in VASP"], "why": "It gave no result. It was stopped before it finished."}, {"methods": ["OFR2 in VASP"], "why": "Our set-up doesn't run it."}, {"methods": ["AFQMC on the volume"], "why": "Our set-up doesn't run it: As it's set up here, AFQMC walks closed shells at one k-point, so it takes only an insulator without moments, and this crystal isn't one."}]}